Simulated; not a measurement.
{"formula": "NaHF2", "space_group": "R-3m", "property": "Seebeck coefficient against doping and temperature", "of": {"carriers": "electrons"}, "method": {"name": "Boltzmann equation at a constant relaxation time, on r²SCAN's bands with spin–orbit coupling", "program": "The DFT code and BoltzTraP2 26.3.1", "known_error": "In our only tests with gaps over 1 eV in r²SCAN, on three oxides and TiCoSb, whose gaps reach 2.2 eV, it fell short of all 14 measured coefficients, typically by a third."}, "notes": ["BoltzTraP2 interpolated the bands from 145 k-points that symmetry leaves distinct, and misses further points near the edges by about 2 meV.", "Each mass is that of one parabolic band with as many electrons and the same conductivity or Seebeck coefficient.", "The values without an axis are for grains of all orientations side by side.", "While one sign of carrier conducts, the coefficient depends on how the relaxation time changes with energy, and not on its length. The second set of values has scattering in proportion to the density of states, which in doped crystals missed measurements by more, nearly always falling short, and sometimes had the wrong sign.", "The highest power factor is sought among the dopings of 10¹⁷ to 10²¹ per cm³ that give the coefficient the carriers' own sign, and leave the Fermi level within 0.5 eV of the gap.", "Doping only moves the Fermi level in the static crystal's bands, which is crude at 10²¹ per cm³. Phonon drag and polarons are left out, and whether the crystal can be so doped or so heated isn't calculated.", "The remaining notes are on the crystal's structure and ground state.", "The gap of a halide in r²SCAN is typically 25 to 35% too narrow, by our tests."], "caution": "Some of these results are doubtful; see the notes after them.", "values": {"net_doping_per_cm3": [1e+18, 1e+19, 1e+20, 1e+21], "seebeck_coefficient_microvolt_per_K": {"300 K": [-433, -240, -84, null], "600 K": [-523, -327, -146, null], "900 K": [-576, -379, -190, null]}, "seebeck_coefficient_with_scattering_by_density_of_states_microvolt_per_K": {"300 K": [-384, -196, -58, null], "600 K": [-476, -281, -110, null], "900 K": [-529, -332, -150, null]}, "seebeck_coefficient_by_axis_microvolt_per_K": {"a": {"300 K": [-433, -240, -84, null], "600 K": [-523, -327, -146, null], "900 K": [-576, -379, -191, null]}, "c": {"300 K": [-433, -240, -83, null], "600 K": [-523, -326, -146, null], "900 K": [-575, -378, -190, null]}}, "conductivity_over_relaxation_time_1e18_per_ohm_m_s": {"300 K": [0.045, 0.45, 4.4, null], "600 K": [0.044, 0.44, 4.3, null], "900 K": [0.043, 0.43, 4.3, null]}, "conductivity_over_relaxation_time_by_axis_1e18_per_ohm_m_s": {"a": {"300 K": [0.045, 0.45, 4.4, null], "600 K": [0.044, 0.44, 4.4, null], "900 K": [0.044, 0.44, 4.3, null]}, "c": {"300 K": [0.044, 0.44, 4.4, null], "600 K": [0.044, 0.44, 4.3, null], "900 K": [0.043, 0.43, 4.3, null]}}, "fermi_level_above_the_conduction_band_bottom_eV": {"300 K": [-0.06, 0.0, 0.12, null], "600 K": [-0.18, -0.06, 0.1, null], "900 K": [-0.33, -0.14, 0.07, null]}, "conductivity_mass_in_electron_masses": {"300 K": [0.63, 0.63, 0.64, null], "600 K": [0.64, 0.64, 0.65, null], "900 K": [0.65, 0.65, 0.66, null]}, "seebeck_mass_in_electron_masses": {"300 K": [0.62, 0.63, 0.63, null], "600 K": [0.63, 0.63, 0.63, null], "900 K": [0.63, 0.63, 0.64, null]}, "highest_power_factor_over_relaxation_time_1e10_W_per_m_K2_s": {"300 K": 3.3, "600 K": 9.3, "900 K": 17}, "doping_at_that_power_factor_per_cm3": {"300 K": 4e+19, "600 K": 1e+20, "900 K": 2e+20}, "seebeck_coefficient_at_that_power_factor_microvolt_per_K": {"300 K": -130, "600 K": -131, "900 K": -131}, "gap_of_these_bands_eV": 7.79}, "structure": {"cell": {"a": 3.427, "c": 13.712}, "sites": [["Na", "3a", 0, 0, 0], ["H", "3b", 0, 0, 0.5], ["F", "6c", 0, 0, 0.4172]], "relaxed_in": "r²SCAN", "starting_structure": "a measured one, of the deuterated compound, from the Crystallography Open Database"}, "ground_state": {"method": "r²SCAN", "program": "dft", "energy_above_hull_meV_per_atom": 0, "magnetic_order": "none"}, "notes_on_the_results": {"notes": ["The bands have a gap of 7.79 eV, against a gap of 7.81 eV without spin–orbit coupling.", "Within 0.3 eV of their bottom, the conduction bands have minima at Γ (one valley).", "A null Seebeck coefficient at one doping is where the Fermi level would lie over 0.5 eV beyond the gap, which wasn't calculated."]}, "run_times": {"this_property": ["r²SCAN+SOC single point with band energies, 3 runs (4 atoms, 196 k-points): from 7 s (bands at 84 k-points) to 8 s (bands at 98 k-points) on 4 vCPUs, summing to 22 s.", "BoltzTraP2, band interpolation and Boltzmann transport (4 atoms, 6 bands, 145 irreducible k-points): 9 s on 4 vCPUs (AMD EPYC).", "BoltzTraP2, band interpolation and search for valleys (4 atoms, 6 bands, 145 irreducible k-points): 5 s on 4 vCPUs (AMD EPYC).", "Together these used 2.4 vCPU-minutes."]}}